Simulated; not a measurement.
{"formula": "Rb3Nd2TbS6", "space_group": "C2/m", "property": "Bader charges", "method": {"name": "r²SCAN+rVV10, with Bader's analysis of the density", "program": "our DFT code", "known_error": "In our tests on ten compounds of lanthanides with 4f in the core, our DFT code's charge on the lanthanide was 0.03 to 0.08 e higher than VASP's, and no other element's differed by more."}, "notes": ["A Bader charge is not an oxidation state: in a salt it's usually smaller, and in an alloy it also counts how the atoms share the space.", "Our own script averages the atoms' charges, and gives any maximum of the density on a bond between two like atoms of a non-metal or metalloid to those atoms.", "The remaining notes are on the crystal's structure and ground state.", "Nd and Tb are calculated as trivalent, with their 4f electrons held in the core, so those moments and levels are left out. Their PAW files are pslibrary's, regenerated with an added f projector that was set by agreement with VASP.", "The gap in r²SCAN+rVV10 is usually too narrow, but the 4f levels that are left out, above all Pr's and Tb's, can really lie inside a wide gap, and make the real one narrower still."], "structure": {"cell": {"a": 7.186, "b": 12.446, "c": 7.992, "beta": 107.45}, "sites": [["Rb", "2a", 0, 0, 0], ["Rb", "4g", 0, 0.3321, 0], ["Nd", "4h", 0, 0.1666, 0.5], ["Tb", "2d", 0, 0.5, 0.5], ["S", "4i", 0.2405, 0, 0.6983], ["S", "8j", 0.229, 0.3371, 0.6982]], "relaxed_in": "r²SCAN+rVV10", "starting_structure": "a calculated one from the Alexandria database"}, "values": {"mean_charges_e": {"Rb": 0.8, "Nd": 1.96, "Tb": 1.97, "S": -1.38}, "mean_basin_volumes_Å3": {"Rb": 27.6, "Nd": 19.3, "Tb": 16.5, "S": 33.8}}, "ground_state": {"method": "r²SCAN+rVV10", "program": "our DFT code", "energy_above_hull_meV_per_atom": 3, "magnetic_order_without_4f_moments": "none"}, "run_times": {"this_property": ["Our DFT code, r²SCAN+rVV10 single point with Bader charges (12 atoms, 108 k-points): 15 s on 16 vCPUs (Intel Xeon)."]}}